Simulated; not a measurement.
{"formula": "Rb3La2BiSe6", "space_group": "C2/m", "property": "band gap", "method": {"name": "HSE06, without phonons or spin–orbit coupling, but for the values that name the coupling", "program": "dft", "known_error": "In our tests on 56 compounds of Tl, Pb or Bi, HSE06 without spin–orbit coupling missed the measured gap by 0.5 eV on average, and was usually too wide."}, "notes": ["HSE06's band edges were sought on its k-mesh, at points where the ground state's bands lie at or near their edges, and where its own levels pointed to a narrower gap. So a place that symmetry doesn't fix is usually taken from those bands, and is only rough.", "The change that spin–orbit coupling makes to the gap is from HSE06 made self-consistent with it.", "In our tests on 16 gaps under 4 eV, HSE06 with the coupling was 0.2 eV narrower than measured on average, and it can be 1 eV narrower in an ionic crystal.", "Coordinates of k are in the reciprocal axes of the conventional cell."], "values": {"band_gap_eV": 3.28, "gap_type": "indirect", "valence_top_at": "near k = (0.08, 0.33, −0.13)", "conduction_bottom_at": "zone-boundary point k = (0, 1, 0)", "least_direct_gap_eV": 3.5, "least_direct_gap_at": "near k = (0.33, 0.33, −0.4)", "band_gap_with_spin_orbit_eV": 2.73, "least_direct_gap_with_spin_orbit_eV": 2.77}, "structure": {"cell": {"a": 7.604, "b": 13.17, "c": 8.296, "beta": 107.8}, "sites": [["Rb", "2a", 0, 0, 0], ["Rb", "4g", 0, 0.3336, 0], ["La", "4h", 0, 0.1667, 0.5], ["Bi", "2d", 0, 0.5, 0.5], ["Se", "4i", 0.2394, 0, 0.7052], ["Se", "8j", 0.2329, 0.3355, 0.7052]], "relaxed_in": "r²SCAN+rVV10", "starting_structure": "a calculated one from the Alexandria database"}, "ground_state": {"method": "r²SCAN+rVV10", "program": "dft", "energy_above_hull_meV_per_atom": 2, "band_gap_eV": 2.88, "band_gap_with_spin_orbit_eV": 2.37, "magnetic_order": "none"}, "run_times": {"this_property": ["HSE06 single point with band energies, 2 runs (12 atoms): 19 s (12 k-points, bands at 4 k-points) and 47 s (3×3×3 k-mesh, bands at 9 k-points) on 16 vCPUs.", "HSE06+SOC single point with band energies (12 atoms, 12 k-points, bands at 4 k-points): 78 s on 32 vCPUs (Intel Xeon).", "Together these used 59 vCPU-minutes."]}}